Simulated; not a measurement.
{"property": "capture of carriers at a defect's level", "host": "α-Al₂O₃", "formula": "Al2O3", "space_group": "R-3c", "defect": "C on a site of Al next to Cl on a site of O", "symbol": "C_Al–Cl_O", "level": "(-2/-3)", "series": ["Capture at the levels of C_Al–Cl_O in α-Al₂O₃", "Capture at the (-2/-3) level of C_Al in α-Al₂O₃, alone and with a neighbouring defect", "Capture at the (-2/-3) level of Cl_O in α-Al₂O₃, alone and with a neighbouring defect"], "method": "Every value is calculated by DFT, and not measured, in our plane-wave PAW DFT code. Each is under its method's name: the screened hybrid HSE06; DD-r²SCAN, which is r²SCAN with a share of 1/ε∞ = 0.322 of unscreened exact exchange; the middle-range hybrid HISS; or plain r²SCAN, whose gap is too narrow. The cell has 190 sites, on r²SCAN's lattice, with one mean-value k-point and smooth cutoffs centred on 510 eV (HSE06 and HISS) and 540 eV (DD-r²SCAN and r²SCAN). Each charge's start came from a search of many sites, shapes and spins in r²SCAN and HSE06, on an earlier build. HSE06 relaxed those starts. To find two states that a downhill path joins, one charge's structure is then given the other charge and relaxed. Each method relaxed both states at those spins, and followed each along the line through the minima, with closed shells kept unpolarised. Lower electronic states were searched for at both minima's structures, and not at the other points. The points take a looser SCF tolerance than the default, which moved a test's energy by under 0.2 meV. Where the carrier leaves its orbital on the defect, the difference of the two curves is extended as a straight line. Levels have Kumagai and Oba's correction (Phys. Rev. B 89, 195205), and count from that method's own band edges. The ions beyond the cell are added, as a second vibration that a point charge displaces, to the relaxation energies, Huang–Rhys factors, light, barriers and cross-sections. Cross-sections follow Alkauskas, Yan and Van de Walle (Phys. Rev. B 90, 075202), on each method's anharmonic curves. All take HSE06's electron–phonon coupling with the bands within 26 meV of the edge, uncorrected for the cell's charge, and a point charge's Sommerfeld factor at HSE06's harmonic mean mass. That analysis is by our own code. There is no spin–orbit coupling, dispersion term, vibrational entropy or narrowing of the gap by vibrations.", "lab_check": {"result": "This kind missed most of the marks that were set before it was compared with measurements. Only its levels passed. The figures are HSE06's, mostly for Si, Ge and GaN, and no gate oxide or silicon nitride was checked.", "levels": "Passed in HSE06 and DD-r²SCAN, and missed in the other two. 55 of 57 were found, and missed by 0.13 eV on average (10% of the gap), and by up to 0.67. DD-r²SCAN's missed by 0.13, HISS's by 0.18 and r²SCAN's by 0.28. Differences within a host missed by 0.14 eV, which is 90% of their mean size, though those over 0.2 eV had the right sign in 93% of pairs. The only three in oxides (Ga₂O₃ and ZnO) were all about 0.4 eV too shallow (34 to 71% of their depth). HSE06's gaps of GaN and AlN are 8% too narrow, and the other hybrids' 5 to 16% too wide. Oxides' gaps may be further off.", "relaxation_energies": "Missed. 20 were too large by 0.17 eV on average (53% of the measured mean), as an offset and not a factor, and the other hybrids' were larger still. In GaN about 0.07 eV of that comes from how the measured ones are defined. Changes within a host were good to 28%, and those over 0.1 eV had the right sign in 96% of pairs. Ten phonon energies were 37% too low, largely as they leave out the ions beyond the cell.", "light": "Missed. All 16 energies were too low, by 0.45 eV on average (17%; DD-r²SCAN's missed by 12% and HISS's by 11%) and by up to 1.3 in ZnO, though changes over 0.2 eV within a host all had the right sign. Ten widths in GaN were within 11% on average, but their order was unreliable.", "cross_sections": "Missed badly. 30 of 44 got a value. The 16 that release under three times their relaxation energy were off by a median factor of 10, and by up to 10⁵. The other 14 were off by a median factor of about 6,000, and by up to 10¹⁰ or more, nearly all too low, as were all 7 at attractive centres.", "barriers": "Missed. The cross-sections' own had a value for only 11, which missed by 0.02 eV on average, or as much as their size. Of the 16 classical barriers on the curves, 8 were under 0.1 eV, and the rest were 0.12 to 2.3 eV. So a high barrier or a small cross-section here doesn't show that the real capture is slow."}, "known_error": "A random sample, of 69 levels of 25 defects, was repeated in HSE06 in a cell about twice as large, at one k-point. In gaps over 2 eV the levels moved by 0.3% of the gap on average, the relaxation energies by 1.5% of their mean and the barriers by 5% of theirs. In narrower gaps those were 1.3%, 7% and 27%, the last mostly in a few cases. Cross-sections typically moved under twofold, but at worst by over 10⁵ (in Ge). By the later, fuller set of those repeats, about one in nine distances between the minima, and one in seven Huang–Rhys factors, moved by 10% or more. Searching 26 crossings in all coordinates changed their barriers by about 20% of their mean, and lowered 5 by over 0.1 eV. In a small cell, VASP's HSE06 repeated 172 sums of the two relaxation energies to 0.3% of their mean in the wider gaps, and to 0.5% in the narrower. In one more it ended in another electronic state, and was 55% higher. A barrier that rests on an extended curve is rough. Searching 61 defects again, with three times the random moves, found a lower state at 7 of their 183 stable charges (4%).", "definitions": "Q is the mass-weighted distance along the straight line from the higher charge's minimum (x = 0) to the lower's (x = 1). A charge's relaxation energy is its energy at the other's structure above its own minimum. Its phonon energy is from the cell's curvature along Q about that minimum, and its Huang–Rhys factor counts the phonons in its relaxation. A barrier on the curves is the least classical energy at which the two states meet, with the carrier at its band's edge. Tunnelling or a crossing off the line can make a real activation energy far lower, and a repulsive centre's field adds to it. Marcus's is (released − λ)²/4λ, for the mean relaxation energy λ, where the two are within twofold. A capture is inverted if it releases more than the final charge's relaxation energy. Light's energies are vertical ones, between the level and that band's edge. They're given where they lie in the gap and both charges keep the carrier on the defect, and don't show that it glows. A width is at half height, for a Gaussian. It takes one vibration along the line for all those in the cell, and so is narrower than they would give wherever soft and stiff ones both take part. A cross-section is for direct capture by many phonons alone, into one final structure, and is the coefficient over √(3kT/m), with the density-of-states mass. It leaves out capture through excited or hydrogen-like states, other vibrations, Auger capture and light, so a real one can be far larger. The carrier is taken to be in its band, though many oxides trap holes by themselves. A host's atom between the sites, with an empty site beside it, has sometimes just swung aside by about 1 Å, with its bonds whole. A small v is a vacancy.", "notes_with_values_in_HSE06_unless_they_name_another_method": ["Some of these results are doubtful; see the notes after them."], "band_gap_eV": {"HSE06": 8.11, "DD-r²SCAN": 10.15, "HISS": 9.45, "r²SCAN": 7.15}, "level_above_valence_band_eV": {"HSE06": 6.36, "DD-r²SCAN": 7.32, "HISS": 6.99, "r²SCAN": 5.48}, "distance_between_the_minima_u½Å": {"HSE06": 3.59, "DD-r²SCAN": 3.96, "HISS": 3.86, "r²SCAN": 3.54}, "longest_move_of_an_atom_Å": {"HSE06": 0.52, "DD-r²SCAN": 0.62, "HISS": 0.59, "r²SCAN": 0.51}, "part_of_each_relaxation_energy_from_ions_beyond_the_cell_eV": 0.39, "states": [{"charge": -2, "net_spin_μB": 0, "structure_in_HSE06": "One Cl lies 0.34 Å from a 4-fold site of O, with 3 Al at 2.16 to 2.35 Å, 1 C at 2.49 Å and 6 O at 2.70 to 2.79 Å. One C lies 0.33 Å from a 4-fold site of O, with 1 O at 1.27 Å and 2 Al at 1.91 to 1.96 Å. A 6-fold site of Al is empty, 1.54 Å from the Cl and 2.08 Å from the C. Those two atoms are 2.49 Å apart. Of the host's other atoms, these have drawn apart: Al–O from 1.97 to 2.64 Å and Al–O from 1.86 to 2.55 Å.", "relaxation_energy_eV": {"HSE06": 2.02, "DD-r²SCAN": 2.12, "HISS": 2.14, "r²SCAN": 1.92}, "phonon_energy_meV": {"HSE06": 39, "DD-r²SCAN": 40, "HISS": 40, "r²SCAN": 39}, "Huang_Rhys_factor": {"HSE06": 45.0, "DD-r²SCAN": 47.0, "HISS": 47.0, "r²SCAN": 43.0}}, {"charge": -3, "net_spin_μB": 1, "structure_in_HSE06": "One O lies between the sites, with 1 C at 1.39 Å, 2 Al at 1.80 to 1.85 Å and 2 O at 2.20 to 2.30 Å. One Cl lies 0.31 Å from a 4-fold site of O, with 3 Al at 2.14 to 2.36 Å, 1 C at 2.60 Å and 6 O at 2.73 to 2.76 Å. One C lies 0.30 Å from a 4-fold site of O, with 1 O at 1.39 Å and 3 Al at 1.88 to 2.03 Å. A 6-fold site of Al is empty, 2.07 Å from the O, 1.57 Å from the Cl and 2.18 Å from the C. Of the host's other atoms, these have drawn apart: Al–O from 1.97 to 2.59 Å.", "relaxation_energy_eV": {"HSE06": 1.81, "DD-r²SCAN": 1.94, "HISS": 1.93, "r²SCAN": 1.8}, "phonon_energy_meV": {"HSE06": 52, "DD-r²SCAN": 55, "HISS": 55, "r²SCAN": 52}, "Huang_Rhys_factor": {"HSE06": 31.0, "DD-r²SCAN": 32.0, "HISS": 32.0, "r²SCAN": 31.0}}], "electron_capture": {"reaction": "C_Al–Cl_O(-2) + e⁻ → C_Al–Cl_O(-3)", "centre": "repulsive", "energy_released_eV": {"HSE06": 1.76, "DD-r²SCAN": 2.82, "HISS": 2.45, "r²SCAN": 1.67}, "barrier_on_the_curves_eV": {"HSE06": 0.0, "HISS": 0.08, "r²SCAN": 0.0}, "Marcus's_barrier_eV": {"HSE06": 0.0, "DD-r²SCAN": 0.08, "HISS": 0.02, "r²SCAN": 0.0}, "emitted_light_eV": {"DD-r²SCAN": 0.88, "HISS": 0.53}, "its_width_at_0_K_eV": {"DD-r²SCAN": 0.59}, "absorbed_light_that_frees_the_carrier_eV": {"HSE06": 3.78, "DD-r²SCAN": 4.94, "HISS": 4.6, "r²SCAN": 3.59}, "direct_multiphonon_cross_section_at_300_K_cm²": {"HSE06": 2.8e-19, "DD-r²SCAN": 3.9e-21, "HISS": 5.5e-20, "r²SCAN": 2.5e-19}, "its_range_among_the_hybrids_in_decades": 1.9, "in_HSE06": {"coupling_eV_per_u½Å": 0.009, "coupling_taken_at": "C_Al–Cl_O(-3)", "Sommerfeld_factor_at_300_K": 0.00023, "coefficient_at_300_K_cm³_per_s": 5.4e-12, "cross_section_cm²": {"150 K": 2.4e-20, "450 K": 8.2e-19}, "its_activation_energy_near_300_K_eV": 0.08}}, "hole_capture": {"reaction": "C_Al–Cl_O(-3) + h⁺ → C_Al–Cl_O(-2)", "centre": "attractive", "energy_released_eV": {"HSE06": 6.36, "DD-r²SCAN": 7.32, "HISS": 6.99, "r²SCAN": 5.48}, "barrier_on_the_curves_eV": {"HSE06": "over 2.5", "DD-r²SCAN": "over 2.5", "HISS": "over 2.5", "r²SCAN": "over 2.5"}, "Marcus's_barrier_eV": {"HSE06": "over 2.5", "DD-r²SCAN": "over 2.5", "HISS": "over 2.5", "r²SCAN": 1.77}, "emitted_light_eV": {"HSE06": 4.34, "DD-r²SCAN": 5.21, "HISS": 4.85, "r²SCAN": 3.56}, "its_width_at_0_K_eV": {"HSE06": 0.67, "DD-r²SCAN": 0.66, "HISS": 0.67, "r²SCAN": 0.66}, "absorbed_light_that_frees_the_carrier_eV": {"DD-r²SCAN": 9.27, "HISS": 8.92}, "doubts_on_the_cross_section": "In HSE06 the capture releases over three times its relaxation energy, where one vibration gives far too little, and other routes usually take over. An attractive centre often captures much faster through its hydrogen-like states.", "direct_multiphonon_cross_section_at_300_K_cm²": {"HSE06": "under 1e-24", "DD-r²SCAN": "under 1e-24", "HISS": "under 1e-24", "r²SCAN": "under 1e-24"}, "in_HSE06": {"coupling_eV_per_u½Å": 0.012, "coupling_taken_at": "C_Al–Cl_O(-2)", "Sommerfeld_factor_at_300_K": 46.0}}, "agreement_between_methods": {"the_level_lies": {"in the gap's upper half": "HSE06, DD-r²SCAN, HISS and r²SCAN"}, "the_lower_barrier_on_the_curves_is": {"the electron's": "HSE06, DD-r²SCAN, HISS and r²SCAN"}, "the_electron's_capture_is": {"not inverted": "HSE06 and r²SCAN", "inverted": "DD-r²SCAN and HISS"}, "the_hole's_capture_is": {"inverted": "HSE06, DD-r²SCAN, HISS and r²SCAN"}, "range_of_λ_among_the_hybrids_as_percent_of_its_mean": 6}, "atoms_in_HSE06": {"orbital_that_takes_the_carrier": "By Löwdin's projections at x = 0.4 and one k-point, which can make like atoms differ, it has 63% on C1 (mostly p) and 18% on O1 (mostly p), and 0% on the half of the atoms that is furthest from the defect.", "bonds_and_near_distances_that_change_most_Å_from_-2_to_-3": ["Al6–O1 2.615 → 1.849", "Al6–O7 2.076 → 2.592", "O8–Al6 2.047 → 2.552", "Al5–C1 2.324 → 2.028", "Al6–O6 2.026 → 2.278", "O1–C1 1.274 → 1.390"], "columns": "atom | place at x = 0, in Å from the defect's middle | move to x = 1, in Å | moments at x = 0 and 1, in μB | Bader charges likewise", "nearest_atoms": ["Cl1 | -0.60 0.29 0.99 | -0.01 0.03 -0.01 | 0.00 0.03 | -0.84 -0.87", "C1 | 0.53 0.57 -1.21 | 0.15 0.07 -0.03 | 0.00 0.50 | -0.29 -0.99", "O1 | 1.64 0.26 -0.66 | 0.08 -0.05 0.24 | 0.00 0.17 | -1.41 -1.45", "Al1 | -0.02 2.16 -0.31 | 0.02 -0.01 -0.05 | 0.00 0.03 | 2.53 2.52", "Al2 | -0.01 -0.93 -2.35 | 0.06 0.04 0.06 | 0.00 0.04 | 2.55 2.55", "O2 | -0.99 -2.38 1.11 | 0.01 0.00 0.01 | 0.00 0.00 | -1.70 -1.70", "O3 | 1.90 -1.05 1.18 | -0.05 -0.15 0.09 | 0.00 0.01 | -1.68 -1.69", "O4 | 0.81 -2.20 -1.26 | 0.02 -0.01 0.02 | 0.00 0.00 | -1.70 -1.71", "Al3 | -2.50 0.47 2.00 | 0.01 0.01 0.01 | 0.00 0.00 | 2.57 2.57", "O5 | -1.57 -0.92 -1.30 | 0.02 0.00 0.01 | 0.00 0.03 | -1.69 -1.70", "Al4 | 0.10 1.94 2.46 | 0.00 0.00 0.01 | 0.00 0.00 | 2.58 2.58", "Al5 | 2.70 0.45 -2.04 | -0.15 -0.01 0.04 | 0.00 0.07 | 2.58 2.58", "O6 | 0.99 0.53 3.26 | -0.01 0.00 -0.03 | 0.00 0.00 | -1.73 -1.72", "Al6 | 2.42 0.50 1.82 | -0.18 -0.03 -0.49 | 0.00 0.01 | 2.59 2.58", "O7 | 3.21 -0.75 3.29 | 0.03 -0.07 0.07 | 0.00 0.00 | -1.73 -1.71", "O8 | 3.18 1.78 3.23 | 0.02 0.04 0.05 | 0.00 0.00 | -1.73 -1.72"]}, "curves_in_HSE06": {"columns": "x | Q in u½Å | the cell's energy in eV above its own minimum, of C_Al–Cl_O(-2) | of C_Al–Cl_O(-3). Brackets mark a point that the curve leaves out, as one charge's electrons are changing their state there or before it, and a dash one that wasn't obtained.", "points": ["-0.85 | -3.05 | 2.643 | (5.347)", "-0.66 | -2.37 | 1.438 | 3.965", "-0.46 | -1.66 | 0.636 | 2.903", "-0.27 | -0.96 | 0.191 | 2.141", "0.00 | 0.00 | 0.000 | 1.415", "0.20 | 0.72 | 0.084 | 1.012", "0.40 | 1.44 | 0.302 | 0.672", "0.60 | 2.15 | 0.620 | 0.368", "0.80 | 2.87 | 1.041 | 0.117", "1.00 | 3.59 | 1.625 | 0.000", "1.23 | 4.43 | 2.752 | 0.294", "1.32 | 4.74 | 3.400 | 0.633", "1.44 | 5.18 | 4.652 | 1.460", "1.55 | 5.56 | 6.230 | 2.676"]}, "host_crystal": {"primitive_cell_Å": ["-4.7596 0.0000 0.0000", "2.3798 -4.1219 0.0000", "-2.3798 1.3740 4.3321"], "supercell_matrix": [[-2, -3, -1], [0, 2, -1], [3, 0, -1]], "nearest_image_Å": 12.7, "means_over_directions_in_r²SCAN": {"optical_permittivity": 3.1, "static_permittivity": 10.1, "mean_longitudinal_optical_phonon_meV": 108}, "masses_of_one_band_and_valley_in_HSE06": {"electron": {"density_of_states": 0.38, "harmonic_mean": 0.38}, "hole": {"density_of_states": 2.1, "harmonic_mean": 0.9}}}, "notes_on_the_results": {"notes_with_values_in_HSE06_unless_they_name_another_method": ["The search for starts, in HSE06 or r²SCAN, met a state well under its own lowest C_Al–Cl_O(-2), at this charge or another, in which the host had rearranged further or another defect had formed. That state wasn't taken as a start.", "In DD-r²SCAN an atom moves by over 0.6 Å, so one straight vibration describes the change only roughly."]}, "run_times": ["HSE06 relaxation and search for lower electronic states in our DFT code, 3 runs (190 atoms): 23 to 27 s each on one H100.", "HSE06 in our DFT code: both charges' relaxations, the points of both curves, and the searches for lower electronic states (190 atoms): 172 s on one H100.", "HSE06 relaxation of the perfect supercell, and band edges in the primitive cell, in our DFT code (190 atoms): 22 s on one H200.", "HSE06 electron–phonon couplings with the band edges in our DFT code (190 atoms): 104 s on one H100.", "DD-r²SCAN in our DFT code: both charges' relaxations, the points of both curves, and the searches for lower electronic states (190 atoms): 319 s on one H100.", "DD-r²SCAN relaxation of the perfect supercell, and band edges in the primitive cell, in our DFT code (190 atoms): 14 s on one H200.", "HISS in our DFT code: both charges' relaxations, the points of both curves, and the searches for lower electronic states (190 atoms): 313 s on one H100.", "HISS relaxation of the perfect supercell, and band edges in the primitive cell, in our DFT code (190 atoms): 28 s on one H200.", "r²SCAN in our DFT code: both charges' relaxations, the points of both curves, and the searches for lower electronic states (190 atoms): 739 s on 32 vCPUs (Intel Xeon 6975P-C).", "r²SCAN relaxation of the perfect supercell, and band edges in the primitive cell, in our DFT code (190 atoms): 12 s on 32 vCPUs (AMD EPYC)."]}